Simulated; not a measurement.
{"formula": "MnTeO3", "space_group": "Pnma", "property": "altermagnetism and spin splitting", "method": {"name": "r²SCAN+U (U = 1.7 eV on Mn)", "program": "dft", "known_error": "Its classing of a given order agreed with a second analysis for all 137 antiferromagnets in our tests, and r²SCAN overstated the largest splitting by 40% in the one metal that we set against photoemission (Yang et al., arXiv:2405.12575)."}, "notes": ["A mean splitting is over a k-mesh with points where symmetry allows no splitting, which in our tests made it typically 5% too low, and can hide most of a small one.", "The search can miss an order that alternates from cell to cell, which would be no altermagnet. In our tests on 166 altermagnets that such a search had put below all other sorts of order, a missed one cut that lead by over 25% in a quarter of them, and lay below the altermagnet in two.", "The remaining notes are on the crystal's structure and ground state.", "In our tests on oxides of divalent Mn or Ni, the gap in r²SCAN with a U was mostly too narrow, by up to 1.8 eV.", "r²SCAN+U can choose the wrong magnetic order, or give one to a crystal that really has none."], "caution": "The crystal's structure or ground state is in some doubt; see the notes after the results.", "structure": {"cell": {"a": 6.166, "b": 7.805, "c": 5.461}, "sites": [["Mn", "4a", 0, 0, 0], ["Te", "4c", 0.0051, 0.25, 0.4862], ["O", "4c", 0.4387, 0.25, 0.6748], ["O", "8d", 0.1793, 0.5711, 0.634]], "relaxed_in": "r²SCAN+U (U = 1.7 eV on Mn)", "starting_structure": "a calculated one from the Materials Cloud three-dimensional crystals database, as copied in the data set Massive Atomic Diversity"}, "values": {"is_altermagnet": true, "largest_spin_moment_within_a_sphere_μB": 4.26, "wave_type": "d", "mean_splitting_in_the_top_1_eV_of_filled_states_eV": 0.02, "mean_splitting_in_the_bottom_1_eV_of_empty_states_eV": 0.046, "largest_splitting_in_those_filled_states_eV": 0.206, "is_clearly_below_other_sorts_of_order": true, "best_other_order_less_best_altermagnet_meV_per_magnetic_atom": 2.9}, "ground_state": {"method": "r²SCAN+U", "program": "dft", "energy_above_hull_meV_per_atom": 38, "magnetic_order": "antiferromagnetic"}, "notes_on_the_results": {"notes": ["In the calculated order, spins are opposed in all of the Mn–Mn pairs at 3.90 Å and in all at 4.12 Å. The real crystal's pattern can be another.", "It is an altermagnet, of d-wave type. No translation or inversion takes one spin's atoms to the other's, but a twofold screw rotation does. So the two spins' bands are split, with a sign that changes across two surfaces through Γ. Of the orders that were searched, the best that isn't an altermagnet lies 2.9 meV per Mn higher. That compares the best order of each sort on the structure and k-points of the search's rougher runs, and so leaves out what each gains by relaxing. Some planes of its magnetic atoms lie 4.1 Å apart, and with the spins reversed in every other period across those it would be no altermagnet. With no atom moved, that order lies 5.9 meV per Mn higher. The energy that is given for the best other order counts that one too.", "The splittings leave out spin–orbit coupling, and are between each band and the same band of the other spin at its k-point. The largest splitting found in the top 1 eV of the filled states is 0.21 eV, between −1.11 and −0.90 eV from the valence top, at a point near k = (0.2, 0.25, 0.4). Bands are paired in order of energy, which understates a splitting where they cross. Here k is in the reciprocal axes of the conventional cell.", "The remaining notes are on the crystal's structure and ground state.", "Learned potentials relaxed some other structures of this formula and put them higher, and DFT didn't calculate them, so one may still be lower."]}, "run_times": {"this_property": ["r²SCAN+U single point, 2 runs (spin-polarised): 10 s (20 atoms, 54 k-points) and 11 s (40 atoms, 3×3×3 k-mesh) on 16 vCPUs (AMD EPYC)."]}}